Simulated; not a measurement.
{"formula": "MnCu4Al", "space_group": "Cmmm", "property": "optical response and colour of a metal", "method": {"name": "r²SCAN", "program": "dft", "known_error": "In our tests on 21 metals, its reflectance near 633 nm missed the measured one by 4 percentage points in the median, but by 19 to 28 in copper, TiN and AuAl₂, and in an earlier test by 38 in VN."}, "notes": ["The spectrum is that of independent particles, without local fields or spin–orbit coupling. The free electrons' damping isn't calculated, but taken as 0.1 eV. The transitions between bands are smeared by 0.1 eV, and their lifetimes, which would smooth peaks and dips, are left out.", "A reflectance is a flat surface's at normal incidence, and the colour is that of its mirror reflection in daylight. They and ε are means over polarisations. The film is free-standing and has that mean ε, and the sunlight is AM1.5G. The sphere is far smaller than the wavelength, and a value for a range is a mean over photon energy.", "r²SCAN puts the filled d bands of Cu too high, so any transitions from them begin too low, in a true metal by some tenths of an eV. These are the figures of the magnetic order that is given, and can change much with that order. The plasma energy and colour can be far off if the moments are false.", "The lowest plasmon is taken as the first energy at which ε₁ rises through zero with an ε₂ under 2, or under 5 if that zero is sharp. The strongest peak of energy loss can lie far higher. Over 8 eV ε₁ often grazes zero, so the plasmon can be many eV wide, and another zero could have counted. Its energy hasn't been tested against measurement.", "The remaining notes are on the crystal's structure and ground state.", "r²SCAN can give a metal moments that are too large, or that the real one lacks, and can choose the wrong order."], "values": {"unscreened_plasma_energy_of_free_electrons_eV": 6.83, "least_unscreened_plasma_energy_over_polarisations_eV": 6.22, "polarisation_of_plasmon_and_onset": "along a", "lowest_plasmon_eV": 14.38, "interband_onset_eV": null, "reflectance_percent": {"450 nm": 47, "550 nm": 51, "633 nm": 57, "650 nm": 59}, "permittivity_at_633_nm": {"ε1": -5.9, "ε2": 13}, "interband_ε2": {"0.5 eV": 31, "0.75 eV": 20, "1 eV": 16, "1.25 eV": 14, "1.5 eV": 14, "2 eV": 13, "3 eV": 13, "5 eV": 8.0}, "plasmonic_quality_−ε1/ε2_at_633_nm": 0.44, "colour_CIELAB": {"L*": 77, "a*": 3, "b*": 4, "C*": 6}, "sunlight_absorbed_by_an_opaque_piece_percent": 35, "daylight_through_a_10_nm_film_percent": 34, "width_of_hyperbolic_range_eV": 0.0, "absorption_of_a_small_sphere_in_water_um2_per_um3": {"400 to 700 nm": 20, "700 to 1350 nm": 5.9}, "mean_interband_ε2_from_800_to_2500_nm": 18}, "structure": {"cell": {"a": 4.251, "b": 8.22, "c": 4.248}, "sites": [["Mn", "2a", 0, 0, 0], ["Cu", "4i", 0, 0.3314, 0], ["Cu", "4j", 0, 0.1709, 0.5], ["Al", "2c", 0.5, 0, 0.5]], "relaxed_in": "r²SCAN", "starting_structure": "a calculated one from the Alexandria database"}, "ground_state": {"method": "r²SCAN", "program": "dft", "energy_above_hull_meV_per_atom": 14, "magnetic_order": "ferromagnetic"}, "notes_on_the_results": {"notes": ["The free electrons' plasma energy is 6.83 eV (7.2 along a, 6.2 along b and 7.0 along c). The plasmon is given for light polarised along a, where the crystal conducts best. That polarisation's ε₁ first rises through zero at 2.28 eV, but with an ε₂ of 11 that is too damped to count as a plasmon. The lowest zero that is sharp, or has little loss, is the plasmon at 14.38 eV.", "For light polarised along a, the ε₂ of the transitions between bands is already over 1 at 0.3 eV, the lowest energy that is looked at, so no onset is given. A clear window, in which it stays under 1 just above the plasmon, is looked for only where the plasmon lies under 5 eV.", "At 633 nm, by axis, ε is −3.0 + 11i along a, −9.0 + 19i along b and −5.6 + 10i along c. Depending on the polarisation, it reflects 50% along a, 64% along b and 57% along c, a contrast of 13 points by the unrounded values.", "The absorption of a small sphere of it in water has no strong, clear peak between 0.5 and 5 eV, but rises to 59 μm² per μm³ by 5 eV. The sphere's plasmon needs ε₁ near −3.5 and a small ε₂.", "From 2.29 eV to 3.13 eV, ε₁ is negative for one polarisation and positive for another. But to count as hyperbolic it has to be larger in size than ε₂ in both, and no such range is 0.05 eV wide. Within that stretch it comes nearest at 2.84 eV, where ε is −0.23 + 14i along a, −3.0 + 10i along b and 2.6 + 12i along c."]}, "run_times": {"this_property": ["r²SCAN single point with independent-particle optics (6 atoms, 1,152 k-points, 288-point k-mesh for the optics, 81 bands, k·p interpolation between the k-points, spin-polarised): 2.0 min on 4 vCPUs (AMD EPYC)."]}}